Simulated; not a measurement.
{"formula": "Mg4NiO5", "space_group": "C2/m", "property": "band gap and magnetic moments under pressure", "method": {"name": "r²SCAN+U (U = 2.4 eV on Ni), from cells of slightly less and more volume with the shape and atoms relaxed, at 0 K", "program": "dft", "known_error": "In our tests of r²SCAN on nine mostly stiff crystals without moments, the gap's dE/d ln V was on average 1.0 eV from the measured one and its dE/dP 7 meV per GPa, though a soft crystal's error per GPa can be many times that, and those tests say nothing of a magnet's slopes."}, "notes": ["The remaining notes are on the crystal's structure and ground state.", "In our tests on oxides of divalent Mn or Ni, the gap in r²SCAN with a U was mostly too narrow, by up to 1.8 eV.", "r²SCAN+U can choose the wrong magnetic order, or give one to a crystal that really has none."], "caution": "The crystal's structure or ground state is in some doubt; see the notes after the results.", "values": {"gap_slope_with_pressure_meV_per_GPa": 8.7, "gap_slope_with_log_volume_eV": -1.53, "least_direct_gap_slope_with_log_volume_eV": -1.91, "log_moment_slope_with_log_volume": -0.01, "hydrostatic_bulk_modulus_GPa": 175}, "structure": {"cell": {"a": 9.839, "b": 2.972, "c": 7.266, "beta": 119.47}, "sites": [["Mg", "4i", 0.202, 0, 0.8004], ["Mg", "4i", 0.4017, 0, 0.6031], ["Ni", "2a", 0, 0, 0], ["O", "2c", 0, 0, 0.5], ["O", "4i", 0.2006, 0, 0.3014], ["O", "4i", 0.3985, 0, 0.1004]], "relaxed_in": "r²SCAN+U (U = 2.4 eV on Ni)", "starting_structure": "a calculated one from the Alexandria database"}, "ground_state": {"method": "r²SCAN+U", "program": "dft", "energy_above_hull_meV_per_atom": 6, "band_gap_eV": 4.01, "magnetic_order": "ferromagnetic", "kind_of_order_is_decided_in_this_method": false}, "notes_on_the_results": {"notes": ["With 2% less and more volume (steps of 0.02 in ln V), and the shape and atoms relaxed, in the same magnetic order, the pressure changes by +3.65 and −3.36 GPa, which is a bulk modulus of 175 GPa. Each 1% of volume changes a by 0.33%, b by 0.33% and c by 0.33%, and the angles too.", "The r²SCAN+U gap changes by +30 meV when squeezed and by −32 meV when stretched, so dE/d ln V is −1.53 eV and dE/dP is 8.7 meV per GPa.", "The least direct gap changes by +37 meV when squeezed and by −39 meV when stretched, so its dE/d ln V is −1.91 eV and its dE/dP is 10.9 meV per GPa.", "The integral of the spin density's size, which is 0.21 μB per atom, changes by +0.02% when squeezed and by −0.02% when stretched, so d ln m/d ln V is −0.01. The net moment doesn't change.", "The remaining notes are on the crystal's structure and ground state.", "The magnetic order is undecided, since the lowest states are too close to rank with confidence.", "The gap depends on the order: in r²SCAN+U and on the same k-points, another state, with opposed spins and no net moment, has a gap that is 0.05 eV wider."]}, "run_times": {"this_property": ["r²SCAN+U relaxation in a fixed cell, 7 runs (10 atoms, 432 k-points, spin-polarised): from 11 s (1 step) to 18 s (3 steps) on 16 vCPUs (AMD EPYC), summing to 1.7 min.", "r²SCAN+U single point with band energies, 3 runs (10 atoms, 432 k-points, bands at 89 k-points, spin-polarised): 10 to 11 s each on 16 vCPUs (AMD EPYC), summing to 32 s.", "Together these used 36 vCPU-minutes."]}}